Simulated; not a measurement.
{"what": "The passage of one W atom through hexagonal bilayer SiO₂ with no defect.", "series": ["Metals through hexagonal bilayer SiO₂ with no defect (the metal changes)", "W through openings in hexagonal bilayer SiO₂ (the opening changes)", "W through sheets with no defect (the sheet changes)"], "method": "Plane-wave PAW DFT in our DFT code, with a smooth cutoff about 540 eV, Gaussian smearing of 0.01 eV, a dipole correction and a search for lower electronic states at each minimum and top. Structures, and every value that names no other method, are from r²SCAN+rVV10 on Γ alone, at its own lattice constant. The values of HSE06+rVV10, rev-vdW-DF2, RPBE are single points at those structures, and not their own minima or saddles. HSE06's rVV10 has our DFT code's own fitted damping. RPBE has no dispersion. The periodic cell is neutral, with one guest, and the sheet free-standing, with no substrate, metal film or field. Energies are static, with no zero-point or thermal terms, and with collinear spin and no spin–orbit coupling.", "search": "The learned potential PET-MAD-S 1.6 proposed the structures: it dropped the atom on up to ten spots of each face (or of one, where they're alike) and put it at 16 random places in the sheet, all within 3.2 Å of the cell's middle, and relaxed 7 ways through, of which 3 had their minima relaxed in DFT. The minima and tops given here were then relaxed in r²SCAN+rVV10, with every atom free and the cell fixed, the tops by a climbing elastic band. The atom was also dropped on any of the usual sites that those lacked in r²SCAN+rVV10 itself. The path is the lowest over all those hops, which may be joined through copies by symmetry. Hops that looked far lower than the highest weren't climbed. No path was tried on which the atom stays behind in place of one of the sheet's, so a lower route may exist. Bands were split at their relaxed dips, which then count as stops.", "lab_check": "The barriers are unchecked, as we found no measured one for a metal's passage through a known opening. Against related measurements, mostly on supported sheets or bulk crystals, r²SCAN+rVV10 missed two of our marks. Taking a top under the free atom's energy plus 0.3 eV as passable, it gave 4 of 5 reported outcomes (3 of them inferred with DFT's help), but not the only one that was blocked, Au at bilayer silica. For K on graphene it gave a binding 46% (0.46 eV) stronger, and a height just over 7% lower, than those on graphite, against marks of 25% and 7%. It met our marks on 6 bond lengths in graphene's holes (1.2% off on average; 4 are EXAFS fits of N-doped carbon powders) and on adatoms' sites and magnetism (5 of 6 right, but not Co's site).", "known_errors": "The search can miss a lower path or minimum. A second one, with other random starts and twice the effort, moved 5 of 58 random cases' barriers by over 0.1 eV: one down by 0.4 eV (53%), and four up by 8 to 14%. Another learned potential led DFT to a barrier over 0.1 eV lower in 2 of 27 (by 4 to 5%), and to such a deeper minimum in 1 of 28 (by 7% of its binding). Cells about twice as large moved 10 barriers by 0.05 eV on average (1.5% of their mean, but 45% of the smallest), and their binding energies by up to 7%, though the cases that depend most on the k-mesh weren't among them. In 4 cases VASP, on the same structures, differed by up to 0.02 eV in the barrier (at most 8%) and up to 0.13 eV in the binding energy (29% of that one).", "definitions": "A minimum counts if the guest has pulled none of the sheet's atoms from its place, or else only where no other was found. A landing is the lowest such one that an atom dropped from that side relaxed into, which can lie within the sheet, or at which the proposed paths stopped at over 2.6 Å from the middle on that side, if the way from there has the same top. A barrier is the path's top over that landing, so it leaves out the energy to get away again afterwards. The binding energy is the free atom's and the empty sheet's, less that of the deepest minimum that counts, which needn't lie on the path. A height is over the sheet's middle plane, as that lies about the atom. The solid metal is bcc W.", "doubts": ["Some of these results are doubtful; see the notes after them."], "empty_sheet": {"cell": "Si28O56", "unstrained_lattice_constant_A": 5.262, "faces_are_alike": true, "widest_straight_channel_radius_to_the_nuclei_A": 2.62, "cell_moment_muB": {"r²SCAN+rVV10": 0.0, "HSE06+rVV10": 0.0, "rev-vdW-DF2": 0.0, "RPBE": 0.0}, "highest_filled_and_lowest_empty_level_from_the_upper_vacuum_eV": {"r²SCAN+rVV10": [-8.43, -2.34], "HSE06+rVV10": [-9.31, -2.25]}}, "free_atom_moment_muB": {"r²SCAN+rVV10": 6.0, "HSE06+rVV10": 6.0, "rev-vdW-DF2": 6.0, "RPBE": 6.0}, "outcome": "A trap lies on the path, out of which the atom has to climb about 1.8 eV in r²SCAN+rVV10, more than the barrier from above. In r²SCAN+rVV10 the cell's moment is 6 μB at the upper landing and 4 at the top, so the barrier assumes that the spin changes freely on the way. In its deepest minimum the guest has opened a bond of the sheet, and pushed one O 1.9 Å from its site. That minimum still counts, as each atom keeps at least half of its bonds.", "energies": {"barrier_from_above_eV": {"r²SCAN+rVV10": 1.25, "HSE06+rVV10": 1.24, "rev-vdW-DF2": 0.98, "RPBE": 1.6}, "binding_energy_eV": {"r²SCAN+rVV10": 0.77, "HSE06+rVV10": 0.71, "rev-vdW-DF2": 1.51, "RPBE": 0.67}, "top_over_the_free_atom_eV": {"r²SCAN+rVV10": 1.01, "HSE06+rVV10": 1.05, "rev-vdW-DF2": 0.78, "RPBE": 1.8}, "top_over_the_deepest_minimum_eV": {"r²SCAN+rVV10": 1.79, "HSE06+rVV10": 1.76, "rev-vdW-DF2": 2.29, "RPBE": 2.47}, "deepest_minimum_over_the_solid_metal_eV": {"r²SCAN+rVV10": 7.58}, "top_over_the_solid_metal_eV": {"r²SCAN+rVV10": 9.37}}, "agreement": {"barrier_from_above": "The 4 functionals span 0.62 eV (50% of r²SCAN+rVV10's value), and agree on the sign.", "binding_energy": "The 4 functionals span 0.84 eV (109% of r²SCAN+rVV10's value), and agree on the sign.", "top_over_the_free_atom": "The 4 functionals span 1.02 eV (101% of r²SCAN+rVV10's value), and agree on the sign."}, "landing_from_above": {"height_A": 4.52, "nearest_neighbours_A": {"O": [3.53, 3.54, 3.54, 3.55, 3.55, 3.56], "Si": [4.2, 4.2, 4.2, 4.21, 4.21, 4.22]}, "guest_hirshfeld_moment_muB": 5.74, "guest_bader_charge_e": 0.07, "largest_move_of_a_sheet_atom_A": 0.01, "cell_moment_muB": {"r²SCAN+rVV10": 6.0, "HSE06+rVV10": 6.0, "rev-vdW-DF2": 6.0, "RPBE": 6.0}, "highest_filled_and_lowest_empty_level_from_the_upper_vacuum_eV": {"r²SCAN+rVV10": [-4.22, -2.55], "HSE06+rVV10": [-4.76, -2.58]}}, "deepest_minimum": {"height_A": 2.54, "nearest_neighbours_A": {"O": [1.92, 1.94], "Si": [2.49, 2.5]}, "guest_hirshfeld_moment_muB": 1.85, "guest_bader_charge_e": 1.2, "sheet_bonds_opened": ["O–Si from 1.61 to 2.78 Å", "O–Si from 1.61 to 2.72 Å"], "largest_move_of_a_sheet_atom_A": 1.91, "cell_moment_muB": {"r²SCAN+rVV10": 2.0, "HSE06+rVV10": 2.0, "rev-vdW-DF2": 2.0, "RPBE": 2.0}, "highest_filled_and_lowest_empty_level_from_the_upper_vacuum_eV": {"r²SCAN+rVV10": [-5.83, -4.29], "HSE06+rVV10": [-6.4, -3.9]}}, "top_of_the_path": {"height_A": 2.84, "nearest_neighbours_A": {"O": [2.51, 2.51]}, "guest_hirshfeld_moment_muB": 3.7, "guest_bader_charge_e": 0.22, "largest_move_of_a_sheet_atom_A": 0.22, "cell_moment_muB": {"r²SCAN+rVV10": 6.0, "HSE06+rVV10": 4.0, "rev-vdW-DF2": 4.0, "RPBE": 4.0}, "highest_filled_and_lowest_empty_level_from_the_upper_vacuum_eV": {"r²SCAN+rVV10": [-2.93, -2.57], "HSE06+rVV10": [-3.68, -2.54]}, "energy_of_bending_the_sheet_alone_eV": 0.32}, "path": {"about": "From above to below, in r²SCAN+rVV10. Energies count from the landing from above, and the images' include the smearing's entropy.", "steps": [{"minimum_eV": 0.0, "height_A": 4.52, "nearest_neighbours_A": {"O": [3.53, 3.54, 3.54, 3.55, 3.55, 3.56], "Si": [4.2, 4.2, 4.2, 4.21, 4.21, 4.22]}}, {"hop": "climbed", "top_eV": 1.25, "images_height_A": [4.52, 3.76, 2.84, 2.23], "images_eV": [0.0, 0.14, 1.25, 1.01], "images_cell_moment_muB": [6.0, 6.0, 4.0, 4.0]}, {"minimum_eV": 1.01, "height_A": 2.23, "nearest_neighbours_A": {"O": [2.28, 2.28]}}, {"hop": "climbed", "top_eV": 1.01, "images_height_A": [2.23, 2.23, 2.47, 2.53], "images_eV": [1.01, 1.01, -0.28, -0.53], "images_cell_moment_muB": [4.0, 4.0, 4.0, 2.0]}, {"minimum_eV": -0.54, "height_A": 2.54, "nearest_neighbours_A": {"O": [1.92, 1.94], "Si": [2.49, 2.5]}}, {"hop": "a copy of another by symmetry", "top_eV": 1.25, "images_height_A": [2.54, 2.55, 2.48, 2.47, 2.22, 2.84, 3.11, 1.41, -0.0], "images_eV": [-0.54, -0.17, -0.37, 0.36, 0.71, 1.25, 0.59, 0.72, 0.16], "images_cell_moment_muB": [2.0, 2.0, 4.0, 4.0, 4.0, 4.0, 6.0, 6.0, 6.0]}, {"minimum_eV": 0.16, "height_A": -0.02, "nearest_neighbours_A": {"O": [3.12, 3.12, 3.12, 3.12, 3.12, 3.12], "Si": [3.44, 3.44, 3.44, 3.44, 3.45, 3.45]}}, {"hop": "climbed", "top_eV": 1.25, "images_height_A": [0.0, -1.41, -3.11, -2.84, -2.22, -2.47, -2.48, -2.55, -2.54], "images_eV": [0.16, 0.72, 0.59, 1.25, 0.71, 0.36, -0.37, -0.17, -0.54], "images_cell_moment_muB": [6.0, 6.0, 6.0, 4.0, 4.0, 4.0, 4.0, 2.0, 2.0]}, {"minimum_eV": -0.54, "height_A": -2.54, "nearest_neighbours_A": {"O": [1.92, 1.94], "Si": [2.49, 2.5]}}, {"hop": "a copy of another by symmetry", "top_eV": 1.01, "images_height_A": [-2.53, -2.47, -2.23, -2.23], "images_eV": [-0.53, -0.28, 1.01, 1.01], "images_cell_moment_muB": [2.0, 4.0, 4.0, 4.0]}, {"minimum_eV": 1.01, "height_A": -2.23, "nearest_neighbours_A": {"O": [2.28, 2.28]}}, {"hop": "a copy of another by symmetry", "top_eV": 1.25, "images_height_A": [-2.23, -2.84, -3.76, -4.52], "images_eV": [1.01, 1.25, 0.14, 0.0], "images_cell_moment_muB": [4.0, 4.0, 6.0, 6.0]}, {"minimum_eV": 0.0, "height_A": -4.52, "nearest_neighbours_A": {"O": [3.53, 3.54, 3.54, 3.55, 3.55, 3.56], "Si": [4.2, 4.2, 4.2, 4.21, 4.21, 4.22]}}], "higher_paths_tops_eV": [1.51, 1.51, 1.81]}, "structures": {"about": "Cartesian positions in Å, from r²SCAN+rVV10, of the guest and of 24 of the sheet's atoms about its way.", "cell": [[13.155, 4.557, 0.0], [-10.524, 9.114, 0.0], [0.0, 0.0, 18.0]], "empty": ["O 0.00 3.04 0.00", "Si 2.63 1.52 1.61", "O 2.63 1.52 0.00", "Si 2.63 1.52 -1.61", "O 1.32 2.29 2.15", "O 1.31 2.26 -2.15", "O 2.62 0.00 2.15", "O 2.65 0.00 -2.15", "O -1.31 2.27 2.15", "O -1.32 2.29 -2.15", "Si -2.63 -1.52 1.61", "Si -2.63 -1.52 -1.61", "Si 0.00 -3.04 1.61", "O 0.00 -3.04 0.00", "Si 0.00 -3.04 -1.61", "O -1.31 -2.27 2.15", "O -1.32 -2.29 -2.15", "O -2.64 0.00 2.15", "O -2.62 0.00 -2.15", "Si 2.63 -1.52 1.61", "O 2.63 -1.52 0.00", "Si 2.63 -1.52 -1.61", "O 1.32 -2.29 2.15", "O 1.31 -2.26 -2.15"], "landing_from_above": ["W 2.62 -4.55 4.52", "O 0.00 3.04 0.00", "Si 2.63 1.52 1.61", "O 2.63 1.52 0.00", "Si 2.63 1.52 -1.61", "O 1.32 2.29 2.15", "O 1.31 2.28 -2.15", "O 2.62 0.00 2.15", "O 2.63 0.00 -2.15", "O -1.31 2.27 2.15", "O -1.32 2.28 -2.15", "Si -2.63 -1.52 1.61", "Si -2.63 -1.52 -1.61", "Si 0.00 -3.04 1.61", "O 0.00 -3.04 0.00", "Si 0.00 -3.04 -1.61", "O -1.31 -2.27 2.15", "O -1.32 -2.28 -2.15", "O -2.64 0.00 2.15", "O -2.63 0.00 -2.15", "Si 2.63 -1.52 1.61", "O 2.63 -1.52 0.00", "Si 2.63 -1.52 -1.61", "O 1.32 -2.28 2.15", "O 1.31 -2.28 -2.15"], "deepest_minimum": ["W -1.32 0.02 2.57", "O 0.04 2.95 0.06", "Si 2.77 1.51 1.56", "O 2.74 1.46 -0.05", "Si 2.68 1.51 -1.66", "O 1.73 2.64 2.05", "O 1.32 2.24 -2.13", "O 2.38 0.02 2.10", "O 2.68 0.00 -2.24", "O -0.65 1.80 2.37", "O -1.32 2.28 -2.10", "Si -3.16 -1.23 1.44", "Si -2.62 -1.55 -1.59", "Si 0.19 -2.98 1.66", "O 0.02 -2.92 0.06", "Si 0.01 -2.99 -1.56", "O -0.68 -1.80 2.40", "O -1.28 -2.23 -2.16", "O -4.27 -0.02 1.16", "O -2.65 0.02 -1.96", "Si 2.75 -1.47 1.55", "O 2.73 -1.44 -0.05", "Si 2.68 -1.50 -1.66", "O 1.72 -2.60 2.05", "O 1.34 -2.27 -2.12"], "top_of_the_path": ["W 0.00 0.00 2.84", "O -0.04 3.04 0.00", "Si 2.68 1.56 1.60", "O 2.68 1.55 -0.01", "Si 2.64 1.53 -1.62", "O 1.41 2.41 2.13", "O 1.32 2.29 -2.13", "O 2.80 0.03 2.13", "O 2.64 0.01 -2.14", "O -1.21 2.11 2.21", "O -1.31 2.27 -2.17", "Si -2.68 -1.56 1.60", "Si -2.64 -1.53 -1.62", "Si -0.02 -3.03 1.61", "O 0.04 -3.04 0.01", "Si 0.00 -3.03 -1.61", "O -1.41 -2.41 2.13", "O -1.32 -2.29 -2.13", "O -2.80 -0.03 2.13", "O -2.64 -0.01 -2.14", "Si 2.62 -1.49 1.60", "O 2.60 -1.54 0.00", "Si 2.62 -1.52 -1.62", "O 1.21 -2.10 2.21", "O 1.31 -2.27 -2.17"]}, "notes_on_the_results": {"doubts": ["The top is a crossing of two electronic states, and not a smooth saddle. Other functionals would put that crossing elsewhere, so their single points there are probably too low.", "1 of the proposed minima didn't relax in DFT, and could be lower."]}, "run_times": ["relaxation with r²SCAN+rVV10 in our DFT code (12 atoms): 12 s on 8 vCPUs (AMD EPYC).", "starting structures, relaxed by the learned potential PET-MAD-S 1.6 (84 atoms): 62 s on 4 vCPUs (AMD EPYC).", "r²SCAN+rVV10 relaxations in our DFT code, with searches for lower electronic states, 26 runs (84 to 85 atoms): 29 to 1,460 s each on 16 vCPUs (AMD EPYC, Intel Xeon).", "a search for resting places and paths, by the learned potential PET-MAD-S 1.6 (85 atoms): 2,602 s on 8 vCPUs (AMD EPYC).", "r²SCAN+rVV10 climbing elastic band in our DFT code, with a search for lower electronic states at its top, 15 runs (85 atoms): 676 to 2,243 s each on 16 vCPUs (AMD EPYC, Intel Xeon).", "single points in our DFT code, with searches for lower electronic states, by r²SCAN+rVV10, rev-vdW-DF2, RPBE, 5 runs (1 to 85 atoms): 60 to 837 s each on 16 vCPUs (AMD EPYC, Intel Xeon 6975P-C).", "HSE06+rVV10 single point in our DFT code, started from r²SCAN+rVV10's, with searches for lower electronic states, 4 runs (1 to 85 atoms): 14 to 30 s each on one H200.", "HSE06+rVV10 single point in our DFT code, started from r²SCAN+rVV10's, with searches for lower electronic states (85 atoms): 56 s on one H100.", "single points in our DFT code, with searches for lower electronic states, by r²SCAN+rVV10 (84 atoms): 80 s on 16 vCPUs (Intel Xeon Platinum 8259CL).", "r²SCAN+rVV10 relaxation of the solid metal in our DFT code (1 atoms): 14 s on 8 vCPUs (AMD EPYC)."]}